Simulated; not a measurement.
{"formula": "Zn2In2S5", "space_group": "P6_3mc", "property": "effective masses", "method": {"name": "r²SCAN+rVV10 without spin–orbit coupling or phonons, as the bare bands' conductivity masses, averaged over each edge's carriers at 300 K", "program": "The DFT code and BoltzTraP2 26.3.1"}, "notes": ["A carrier's mass is the harmonic mean over directions.", "The distance to the next band is the least at one k-point, among the states within 0.1 eV of the edge.", "Spin–orbit coupling on its heavy atoms can change the masses markedly.", "Spin–orbit coupling splits a degenerate valence top, and can make the holes' density-of-states mass lighter.", "Values are capped at 50 mₑ. A heavier mass is only rough, and the interpolation's noise can make it far too light."], "caution": "Some of these results are doubtful; see the notes after them.", "structure": {"cell": {"a": 3.864, "c": 30.315}, "sites": [["Zn", "2b", "1/3", "2/3", 0], ["Zn", "2b", "1/3", "2/3", 0.2538], ["In", "2a", 0, 0, 0.3763], ["In", "2b", "1/3", "2/3", 0.6433], ["S", "2b", "1/3", "2/3", 0.1096], ["S", "2b", "1/3", "2/3", 0.3273], ["S", "2b", "1/3", "2/3", 0.5207], ["S", "2b", "1/3", "2/3", 0.7255], ["S", "2b", "1/3", "2/3", 0.919]], "relaxed_in": "r²SCAN+rVV10", "starting_structure": "a calculated one from the Materials Project"}, "values": {"electron_mass_mₑ": 0.19, "electron_masses_by_direction_mₑ": {"in the ab plane": 0.2, "along c": 0.18}, "electron_density_of_states_mass_mₑ": 0.17, "effective_density_of_conduction_states_at_300_K_per_cm3": 1.8e+18, "conduction_bottom_at": "Γ", "distance_to_the_next_conduction_band_eV": 0.2, "hole_mass_mₑ": 0.88, "hole_masses_by_direction_mₑ": {"in the ab plane": 0.59, "along c": "over 50"}, "hole_density_of_states_mass_mₑ": 2.2, "effective_density_of_valence_states_at_300_K_per_cm3": 8.1e+19, "valence_top_at": "Γ", "distance_to_the_next_valence_band_eV": 0.0}, "ground_state": {"method": "r²SCAN+rVV10", "program": "dft", "energy_above_hull_meV_per_atom": 85, "magnetic_order": "none"}, "notes_on_the_results": {"notes": ["Holes, whose edge lies at Γ: 0.59 mₑ in the ab plane and 310 along c, with a harmonic mean of 0.88. Their density-of-states mass, with all bands and valleys, is 2.19 mₑ. Four bands meet at the edge.", "The gap of these bands, 0.38 eV, is well under HSE06's with spin–orbit coupling, 0.84, so a light band's mass is probably too light.", "The remaining notes are on the crystal's structure and ground state.", "In r²SCAN+rVV10, a gap as narrow as this crystal's is often half the real one, or less."], "on_the_method": {"known_error": "These bands' gap is far from HSE06's, which our tests don't cover, and a light band's mass can then be off by a factor of two or more."}}, "run_times": {"this_property": ["r²SCAN+rVV10 single point with band energies, 6 runs (18 atoms, 64 k-points): from 10 s (bands at 32 k-points) to 40 s (bands at 320 k-points) on 16 vCPUs (AMD EPYC), summing to 2.0 min.", "r²SCAN+rVV10 single point with band energies (18 atoms, 64 k-points, bands at 1 k-point): 15 s on 4 vCPUs (AMD EPYC).", "BoltzTraP2, band interpolation and Boltzmann transport (18 atoms, 6 bands, 91 irreducible k-points): 15 s on 4 vCPUs (AMD EPYC).", "Together these used 34 vCPU-minutes."]}}